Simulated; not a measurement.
{"formula": "Ta3SnC2", "space_group": "P6_3/mmc", "property": "optical response and colour of a metal", "method": {"name": "r²SCAN", "program": "dft", "known_error": "In our tests on 21 metals, its reflectance near 633 nm missed the measured one by 4 percentage points in the median, but by 19 to 28 in copper, TiN and AuAl₂, and in an earlier test by 38 in VN."}, "notes": ["The spectrum is that of independent particles, without local fields or spin–orbit coupling. The free electrons' damping isn't calculated, but taken as 0.1 eV. The transitions between bands are smeared by 0.1 eV, and their lifetimes, which would smooth peaks and dips, are left out.", "A reflectance is a flat surface's at normal incidence, and the colour is that of its mirror reflection in daylight. They and ε are means over polarisations. The film is free-standing and has that mean ε, and the sunlight is AM1.5G. The sphere is far smaller than the wavelength, and a value for a range is a mean over photon energy.", "The lowest plasmon is taken as the first energy at which ε₁ rises through zero with an ε₂ under 2, or under 5 if that zero is sharp. The strongest peak of energy loss can lie far higher. Over 8 eV ε₁ often grazes zero, so the plasmon can be many eV wide, and another zero could have counted. Its energy hasn't been tested against measurement.", "The remaining notes are on the crystal's structure and ground state.", "r²SCAN puts grey tin, the reference for Sn, about 0.1 eV per atom too far below white tin, the metal (against the real difference in Mehl et al., arXiv:2010.07168). So a metal's formation energy can be about 0.1 eV too high for each Sn atom, as our fit to measured intermetallics also finds, with a wide scatter. That changes its energy above the hull only where elemental Sn is a competing phase."], "structure": {"cell": {"a": 3.163, "c": 19.418}, "sites": [["Ta", "2a", 0, 0, 0], ["Ta", "4f", "1/3", "2/3", 0.1285], ["Sn", "2b", 0, 0, 0.25], ["C", "4f", "1/3", "2/3", 0.567]], "relaxed_in": "r²SCAN", "starting_structure": "a calculated one from the Open Quantum Materials Database"}, "values": {"unscreened_plasma_energy_of_free_electrons_eV": 4.7, "least_unscreened_plasma_energy_over_polarisations_eV": 3.98, "polarisation_of_plasmon_and_onset": "across c", "lowest_plasmon_eV": 21.22, "interband_onset_eV": null, "reflectance_percent": {"450 nm": 53, "550 nm": 59, "633 nm": 61, "650 nm": 61}, "permittivity_at_633_nm": {"ε1": -5.8, "ε2": 24}, "interband_ε2": {"0.5 eV": 83, "0.75 eV": 50, "1 eV": 57, "1.25 eV": 45, "1.5 eV": 31, "2 eV": 23, "3 eV": 13, "5 eV": 12}, "plasmonic_quality_−ε1/ε2_at_633_nm": 0.24, "colour_CIELAB": {"L*": 81, "a*": 0, "b*": 5, "C*": 5}, "sunlight_absorbed_by_an_opaque_piece_percent": 36, "daylight_through_a_10_nm_film_percent": 21, "width_of_hyperbolic_range_eV": 0.0, "absorption_of_a_small_sphere_in_water_um2_per_um3": {"400 to 700 nm": 15, "700 to 1350 nm": 3.8}, "mean_interband_ε2_from_800_to_2500_nm": 51}, "ground_state": {"method": "r²SCAN", "program": "dft", "energy_above_hull_meV_per_atom": 120, "magnetic_order": "none"}, "notes_on_the_results": {"notes": ["The free electrons' plasma energy is 4.70 eV (5.0 across c and 4.0 along c). The plasmon is given for light polarised across c, where the crystal conducts best. That polarisation's ε₁ first rises through zero at 0.90 eV, but with an ε₂ of 48 that is too damped to count as a plasmon. The lowest zero that is sharp, or has little loss, is the plasmon at 21.22 eV.", "Up to 8 eV, the mean ε₂ of the transitions between bands has local peaks of 14 at 4.0 eV and 13 at 5.2 eV. For light polarised across c, the ε₂ of the transitions between bands is already over 1 at 0.3 eV, the lowest energy that is looked at, so no onset is given. A clear window, in which it stays under 1 just above the plasmon, is looked for only where the plasmon lies under 5 eV.", "At 633 nm, by axis, ε is −8.1 + 28i across c and −1.3 + 17i along c. Depending on the polarisation, it reflects 65% across c and 52% along c, a contrast of 12 points by the unrounded values.", "The absorption of a small sphere of it in water has no strong, clear peak between 0.5 and 5 eV, but rises to 42 μm² per μm³ by 5 eV. The sphere's plasmon needs ε₁ near −3.5 and a small ε₂.", "From 3.92 eV to 5.02 eV, ε₁ is negative for one polarisation and positive for another, and that is the widest of several such stretches. But to count as hyperbolic it has to be larger in size than ε₂ in both, and no such range is 0.05 eV wide. Within that stretch it comes nearest at 4.39 eV, where ε is −3.9 + 11i across c and 3.5 + 9.5i along c."]}, "run_times": {"this_property": ["r²SCAN single point with independent-particle optics (12 atoms, 588 k-points, 146 bands, k·p interpolation between the k-points): 96 s on 4 vCPUs (Intel Xeon)."]}}